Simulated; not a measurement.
{"film": "amorphous In–Ga–Zn oxide (In:Ga:Zn = 1:2:1)", "defect": "one added H", "method": "Plane-wave PAW DFT in VASP 6.6.1, with the potentials In_d, Ga_d_GW, Zn, O and H, at 450 eV, in a periodic amorphous cell of about 72 metal atoms, made self-consistent at the one k-point (¼, ¼, ¼). Each run begins with a rough one in PBEsol, which in a charged cell gives a BRMIX warning, as it starts from neutral atoms. Every run is a single point at a structure that r²SCAN relaxed in our DFT code, in a cell that a learned potential had quenched. A defect's structure is a minimum from a search about one site. It needn't be the lowest there, nor its charge the stable one. The cell has one defect for about 100 O, and a uniform background cancels any charge. Its O are matched to the perfect film's by the least movement, which also names any vacant site, and a distance from the defect is from the nearest of that site and its H. r²SCAN and LAK are meta-GGAs, and HSE06 is a screened hybrid. A quadrupole coupling, as NMR sees it, is C_Q = eQV_zz/h, where V_zz is the largest principal value in size of the electric field gradient at the nucleus, with the atoms at rest and no spin. η is that tensor's asymmetry, from 0 to 1, and near 1 the sign of C_Q means little. Q is 2.85783 for ²H, −25.58 for ¹⁷O, 772 for ¹¹⁵In, 107 for ⁷¹Ga and 122 for ⁶⁷Zn, in mb (Pyykkö, Mol. Phys. 116, 1328, 2018), the last good to 8%. The cores are frozen, so their polarisation is left out. The atoms described are any H, any hydroxyl's O, the nearest metal to any H on metal and, where electrons are trapped, the nearby metal or pair of metals whose spheres gain most s electrons in r²SCAN. Beside an H, those must also match the metals that hold the electrons in our DFT code. If that leaves no O or no metal, the most changed one is added, which is that within 4 Å whose 1s level the defect moves most, up or down. In, Ga and Zn count as bonded to O within 2.65, 2.35 and 2.5 Å, and to H within 2.45, 2.2 and 2.25, and H to O within 1.3.", "film's_making": "The film is modelled by 8 cubic, periodic and stoichiometric cells of 171 atoms, with no surface and no hydrogen of their own. A learned potential cooled each from a melt, at 10 K/ps from 1,900 to 700 K, at no pressure. r²SCAN relaxed the cells to zero pressure, though a cube keeps a shear stress of about 1 GPa, and aged them: it put a vacancy (neutral, and +2) or a proton at each O, or a hydride beside each metal atom, relaxed, undid that and relaxed again, and kept any form that was over 0.04 eV lower with no O–O or metal–metal bond. A wider search can still find lower ones. A sputtered or ALD film isn't made so, and its structure may differ.", "known_errors": "Against PySCF's r²SCAN with all electrons in 11 small molecules, the gradients at In, Ga and Zn were on average 10 to 12% too small with the usual potentials, and 2 to 4% with semicore ones, which free the next s and p shells. With either they were about 4% too small at O, and 3% too large at H. In four cells of amorphous InGaZnO₄, semicore potentials raised In's by 10%, Ga's by 9% and Zn's by 4%. No value here is corrected for that. In five defects' cells with the usual potentials, a cutoff of 600 eV or four k-points moved an element's in r²SCAN by under 1% on average. No larger cell was tried, and no second code has repeated a film.", "lab_check": "Against seven measured couplings of Zn, Ga and O in crystalline oxides and hydroxides, r²SCAN's median miss was 20%, which misses our bar of 15%, LAK's 20% and HSE06's 18%. r²SCAN's were 20 to 26% too small at three Ga, 43% at the one Zn, and up to 17% too large at three O. With semicore potentials, which we tried afterwards, its median miss was 18%. We found none at In or H, or in a film.", "series": "Quadrupole couplings: added H atoms in amorphous In–Ga–Zn oxide (In:Ga:Zn = 1:2:1)", "cell": {"name": "cell 5, site 161", "atoms_with_no_defect": "In18 Ga36 Zn18 O99", "side_Å": 13.03, "film's_density_g/cm³": 5.66}, "charge": "−1", "hydrogen_is": "a hydroxyl", "atoms_within_4_Å_of_the_defect_or_described_below,_by_their_numbers_in_this_cell,_xyz_in_Å": "H 171: 0.00 0.00 0.00; O 77: -0.65 0.38 0.61; Ga 31: -2.33 -0.37 0.21; Zn 65: 0.11 0.54 2.53; O 161: -1.94 -1.54 -1.14; In 16: 0.07 2.93 0.41; O 109: 1.00 0.63 -2.72; O 126: 2.93 -0.55 -0.47; Ga 35: 2.49 0.76 -1.67; O 164: 2.07 2.33 -0.77; O 144: 1.83 1.41 2.28; O 112: -0.83 2.87 -1.52; O 110: 1.27 -1.05 2.98; Ga 22: -0.89 -2.98 -1.71; O 82: -2.79 -1.48 1.69; Zn 64: -0.09 -0.65 -3.55; O 127: 0.43 -2.34 -2.78; O 153: -3.67 0.78 -0.24; Zn 67: 0.27 2.38 -3.00; O 88: -1.46 0.29 3.56; O 168: 2.36 -3.10 0.80", "about_this_form": ["In r²SCAN this form's highest filled level lies over the conduction edge or within 0.3 eV of it, so in a larger cell the band may take its electrons.", "Its H is bonded as at charge +1, and metals nearby trap the two further electrons. Except in Ga-rich films with no In, such forms nearly always lie over their site's form at +1 in HSE06, even with the Fermi level at the conduction edge."], "nuclei": [{"nucleus": "²H of atom 171", "is": "a hydroxyl's H", "neighbours_(and_how_many_O_each_metal_has)": "nearest O at 0.969 and 2.73 Å; its O has Ga at 1.88 Å (4 O), Zn at 2.07 Å (4 O)", "C_Q_MHz": {"r²SCAN": 0.295, "LAK": 0.296, "HSE06": 0.296}, "η": {"r²SCAN": 0.07, "LAK": 0.07, "HSE06": 0.07}}, {"nucleus": "¹⁷O of atom 77", "is": "a hydroxyl's O", "neighbours_(and_how_many_O_each_metal_has)": "Ga at 1.88 Å (4 O), Zn at 2.07 Å (4 O); H at 0.969 Å", "from_the_defect_Å": 0.97, "in_the_perfect_film": "Ga at 1.81 Å (4 O), Zn at 1.94 Å (4 O), In at 2.00 Å (5 O)", "moved_from_there_Å": 0.34, "in_the_perfect_film_in_r²SCAN": {"C_Q_MHz": 5.31, "η": 0.8}, "C_Q_MHz": {"r²SCAN": -6.81, "LAK": -7.01, "HSE06": -6.82}, "η": {"r²SCAN": 0.87, "LAK": 0.77, "HSE06": 0.91}}, {"nucleus": "¹¹⁵In of atom 16", "is": "a metal with a share of the trapped electrons", "neighbours": "O at 2.12 and 2.40 Å; nearest metal Zn at 3.06 Å", "from_the_defect_Å": 2.96, "in_the_perfect_film": "O at 2.00, 2.06, 2.08, 2.32 and 2.39 Å; nearest metal Ga at 2.87 Å", "moved_from_there_Å": 1.49, "s_electrons_gained_in_r²SCAN": 0.35, "in_the_perfect_film_in_r²SCAN": {"C_Q_MHz": 409, "η": 0.93}, "C_Q_MHz": {"r²SCAN": -401, "LAK": -397, "HSE06": -416}, "η": {"r²SCAN": 0.55, "LAK": 0.54, "HSE06": 0.54}}], "other_atoms_within_4_Å": {"columns": "the atom (and its neighbours), its distance from the defect in Å, C_Q in MHz in the perfect film in r²SCAN, the same here in r²SCAN, LAK and HSE06, and η here in r²SCAN", "rows": ["Ga 31 (4 O) 2.37 12.0 -13.4 -13.4 -13.9 0.36", "Zn 65 (4 O) 2.59 30.4 -27.1 -27.5 -28.5 0.51", "O 161 (InGa2) 2.73 5.55 5.60 5.21 5.83 0.52", "O 109 (GaZn2, was InGaZn2) 2.96 -2.75 4.60 4.18 4.82 0.92", "O 126 (InGa2) 3.02 3.90 4.30 3.97 4.46 0.54", "Ga 35 (4 O) 3.09 16.4 16.4 16.4 17.1 0.94", "O 164 (InGa2Zn) 3.21 4.44 4.48 4.35 4.56 0.47", "O 144 (GaZn2, was InGaZn2) 3.24 4.62 5.71 5.25 5.89 0.11", "O 112 (InGaZn) 3.35 5.26 3.71 3.39 3.85 0.30", "O 110 (Ga2Zn) 3.40 -5.37 -5.19 -4.92 -5.35 0.97", "Ga 22 (4 O) 3.55 -10.4 11.7 11.7 12.2 0.90", "O 82 (Ga3) 3.59 4.31 4.42 4.05 4.61 0.56", "Zn 64 (4 O) 3.61 13.5 15.6 15.9 15.9 0.45", "O 127 (InGaZn) 3.66 4.75 4.72 4.38 4.92 0.75", "O 153 (Ga2Zn) 3.76 5.15 5.40 5.02 5.63 0.68", "Zn 67 (4 O) 3.84 12.8 -10.6 -10.5 -11.1 0.74", "O 88 (InGaZn) 3.85 4.83 5.38 4.96 5.62 0.59", "O 168 (InGa2) 3.98 -4.99 -5.10 -4.80 -5.27 0.88"]}, "run_times": ["r²SCAN ground state, with core levels and field gradients, in VASP, 2 runs (171 to 172 atoms): 551 to 807 s each on 16 vCPUs (AMD EPYC).", "LAK ground state, with core levels and field gradients, in VASP (172 atoms): 581 s on 16 vCPUs (Intel Xeon).", "HSE06 ground state, with core levels and field gradients, in VASP (172 atoms): 4,448 s on 16 vCPUs (AMD EPYC)."]}